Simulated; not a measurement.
{"material": "amorphous Ge₂₉Sb₇Te₆₄", "family": "selector and phase-change alloys", "design": {"base": "Te", "second": "Ge", "second_percent": 29, "third": "Sb", "third_percent": 7, "fourth": null, "fourth_percent": 0}, "nominal_atomic_percent": {"Ge": 29.0, "Sb": 7.0, "Te": 64.0}, "method": "A learned potential (a NEP) cooled 6 melts of about 100 atoms (starting temperature 1200 K) at 0.7 to 6.3 K/ps, under 0.3 GPa, and another, PET-MAD, annealed them. r²SCAN+rVV10 then relaxed each glass's atoms and volume at 0 K. The melts were cooled under a load, which was chosen to bring six trial glasses near their measured densities. So fast a quench leaves more disorder than a real glass has, and the composition may really crystallise or unmix. The cells were relaxed in r²SCAN+rVV10 at one k-point, without spin, first by VASP and then more tightly by our DFT code, which moved a cell's atoms by up to 0.28 Å. The density, the neighbours, the spectrum and HSE06's levels are our DFT code's, of the cells as it left them. The moduli, the formation energy and any dielectric constant are VASP's, of the cells as VASP had left them. A cell counts as relaxed if no force is over 0.15 eV/Å. A learned potential proposes how the ions follow a strain or a field, and directions in which it slides are pinned. That can leave one cell's modulus a fifth too high. The moduli are Voigt's averages, an upper bound. Neighbours are counted within 0.4 Å of the sum of their covalent radii but not across four-membered rings, and their means are over the atoms. The mean bond length averages each kind of bond's median. The formation energy is from the elements' crystals and molecules, whose runs had their own cutoff and k-meshes, with no correction. The electrons' responses are plain r²SCAN's. The spectrum is our DFT code's, of independent electrons on a 2×2×2 mesh, with the empty bands raised by HSE06's shift. Tauc's line is fitted where α is 100,000 to 400,000 per cm. The index is at 1550 nm, from that spectrum alone. The index leaves out the defects' absorption, below the Tauc gap or under 0.25 eV in r²SCAN. A nearly gapless cell's index can be a fifth from the others'. The gap between a cell's HSE06 levels is left out where its gap at Γ in r²SCAN+rVV10 is under 0.25 eV, as such a cell may have a lower state with spin. In plain r²SCAN the mean gap of the cells whose HSE06 gaps are given is 0.45 eV at Γ, but 0.33 eV on the spectrum's mesh, so a gap at Γ can overstate a cell's band gap.", "check_against_measurements": {"summary": "Against measurements on chalcogenide films and glasses, this method's mean error, and its root-mean-square error in a change, were: density 3% low and 4% (32 cases, and 1 with no value); Young's modulus 14% low and 20% (32 cases); index 7% high and 11% (18 cases); dielectric constant κ 4% high and 24% (8 cases, and 2 with no value); Tauc gap 22% low and 29% (27 cases). Over amorphous materials of all sorts, they were 1% high and 2% for 50 bond lengths, and 1% high and 13% for 53 coordination numbers. Between like materials the Tauc gap did no better than predicting no change. There were too few cases to judge dielectric constant κ. No formation energy or thermal conductivity was compared. The check didn't have our DFT code's relaxation, spectra and levels, so the errors with those are untested.", "properties": {"density": {"bar": "met", "least_change_taken_as_resolved": "10%"}, "Young's modulus": {"bar": "missed, with an error in a change of 20%, against a bar of 13% and 44% for predicting no change", "least_change_taken_as_resolved": "22%"}, "refractive index": {"bar": "missed, with an error in a change of 11%, against a bar of 3.5% and 22% for predicting no change", "least_change_taken_as_resolved": "13%"}, "mean bond length": {"bar": "missed, with an error in a change of 2.7% among films, against a bar of 2% and 22% for predicting no change", "least_change_taken_as_resolved": "4%"}, "mean coordination number": {"bar": "missed, with an error in a change of 13% (15% among films), against a bar of 10% and 69% for predicting no change", "least_change_taken_as_resolved": "17%"}}, "failed": {"Tauc gap, between like materials": "an error in a change of 29%, against a bar of 9% and 24% for predicting no change"}}, "caution": "Some of these results are doubtful; see the notes after them.", "density_g_per_cm3": {"mean": 5.481, "standard_error": 0.038, "cells": 5}, "youngs_modulus_gpa": null, "refractive_index": {"mean": 4.496, "standard_error": 0.094, "cells": 5}, "tauc_gap_ev": {"mean": 0.578, "standard_error": 0.042, "cells": 5}, "mean_coordination": {"mean": 2.719, "standard_error": 0.027, "cells": 5}, "mean_bond_length_angstrom": {"mean": 2.703, "standard_error": 0.007, "cells": 5}, "formation_energy_ev_per_atom": {"mean": 0.049, "standard_error": 0.004, "cells": 5}, "reuss_lower_bound_on_youngs_modulus_gpa": null, "neighbours": {"Ge": {"Ge": {"number": 0.276, "median_distance_angstrom": 2.517}, "Sb": {"number": 0.028, "median_distance_angstrom": 2.71}, "Te": {"number": 3.29, "median_distance_angstrom": 2.649}}, "Sb": {"Ge": {"number": 0.118, "median_distance_angstrom": 2.71}, "Sb": {"number": 0.059, "median_distance_angstrom": 2.993}, "Te": {"number": 3.059, "median_distance_angstrom": 2.887}}, "Te": {"Ge": {"number": 1.495, "median_distance_angstrom": 2.649}, "Sb": {"number": 0.326, "median_distance_angstrom": 2.887}, "Te": {"number": 0.445, "median_distance_angstrom": 2.844}}}, "spectrum": {"note": "Near and below the gap it includes the defect states that so fast a quench leaves. There one cell's transition can dominate, and so coarse a mesh can exaggerate it. Points that those lowest transitions dominate are left out.", "photon_energy_ev": [0.1, 1.1, 1.6, 2.1, 2.6, 3.1, 3.6], "epsilon_2": [0.0, 7.638, 13.014, 15.161, 15.93, 15.215, 13.972]}, "each_cells_hse06_gap_between_levels_at_gamma_ev": [0.815, 0.427, 0.793, null, 0.798], "hse06_shift_of_the_spectrum_ev": 0.291, "each_cells_refractive_index": [4.277, 4.699, 4.445, 4.739, 4.338], "notes_on_the_results": {"why_null": "Values of youngs_modulus_gpa and reuss_lower_bound_on_youngs_modulus_gpa that aren't known to be sound are left out.", "remarks": ["3 of the 6 melts showed Bragg peaks at first, and ended amorphous only when cooled again, faster.", "1 of the 6 melts ended with crystallites or stacked layers, and is left out.", "Cell 3 gave no response to a field. As VASP had left it, its gap in r²SCAN is under 0.25 eV, which is too narrow for a finite field.", "Cell 4 gave no response to a field. The electrons didn't reach self-consistency.", "HSE06's highest filled and lowest empty levels at Γ may be a defect's.", "HSE06's shift is how much further apart it puts the six levels on each side of the gap, on average, than r²SCAN does.", "Tauc's line is fitted to the cells' mean r²SCAN spectrum of independent electrons, raised by HSE06's shift, where α is 100,000 to 400,000 cm⁻¹.", "The cells that have a spectrum have a mean density of 5.481 g/cm³.", "These cells' mean spectrum absorbs at the index's wavelength (α is about 40,000 cm⁻¹), so that figure is the real part."]}, "run_times": ["melt and quench on a learned NEP in LAMMPS, and an anneal on PET-MAD-S 1.6, 6 runs (98 to 102 atoms): 860 to 1,334 s each on 4 vCPUs (AMD EPYC, Intel Xeon).", "r²SCAN+rVV10 relaxation in our DFT code, 5 runs (98 to 102 atoms): 68 to 104 s each on 8 vCPUs (AMD EPYC).", "r²SCAN optical spectrum and HSE06 levels in our DFT code, 5 runs (98 to 102 atoms): 112 to 201 s each on 16 vCPUs (AMD EPYC, Intel Xeon)."]}